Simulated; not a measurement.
{"title": "Self-diffusion of Zr in ZrSi₂, by Zr vacancies", "series": ["Guests in ZrSi₂, on the Zr site"], "method": "Plane-wave PAW DFT in our DFT code, in a neutral periodic cell of the ideal crystal, of fixed size, at 0 K, with no zero-point energy or spin–orbit coupling. The learned potential PET-MAD-S 1.6 proposed starting structures, and gives none of the values. r²SCAN relaxed them with quicker settings: a 2×2×2 k-mesh, a smearing of 0.2 eV, coarser grids, larger cores for a host's late metals, and plane waves that fade out around 390 eV. r²SCAN's energies are single points at those structures, on a 5×5×5 mesh (interpolated from a coarser one) with that cutoff at 390 eV and a search for lower electronic and magnetic states, and are extrapolated from a smearing of 0.1 eV to none. PBEsol, RPBE and optB86b-vdW gave single points on the coarse mesh, with spin only where r²SCAN has moments and with those structures stretched to each one's own lattice, and take r²SCAN's correction for the mesh.", "search": "The potential found 24 forms and tried 178 paths between them. r²SCAN then made 32 relaxations, screened the saddles that could matter by single points, and made 30 climbing-image elastic bands, from bent starts. No saddle's vibrations were calculated. The search allows one vacancy, within 6.6 Å of the guest, and at most one host atom on a wrong site, so it leaves out clusters of vacancies. This is diffusion through the perfect lattice, while in a real film grain boundaries are often much faster.", "definitions": "The guest is one marked atom of the host's. The migration barrier is the highest saddle of the lowest path found on which the guest can travel without end, over the defect's lowest form. The activation energy also has the cost of making the vacancy. A removed host atom goes to a reservoir at either of two limits. Each is where the host meets that pure element (hexagonal close-packed Zr; diamond-cubic Si) or, if that comes first, where the other element's vacancies cost nothing. Each method has its own limits, which are named as in r²SCAN. These are outer bounds, which ignore antisites, the host's other compounds and any that the guest would form. A relaxation volume is by how much the defect would swell the crystal at a fixed shape (which the bulk modulus also assumes), and directions are on the conventional cell's three axes.", "known_errors": "Against measurements, the main method's activation energies with equilibrium vacancies, taken at a pure element's chemical potential or midway between the two and not at these records' narrower limits, were 51% off on average (2.25 eV, and at worst 101% too high, for Mo in MoSi₂) for 10 cases in TiC, ZrC, NbC, NiAl, MoSi₂, TiSi₂, CoSi₂ and TiN, and 9 were too high. That misses our mark for the values. The other functionals erred alike. The cell's size and the search's limits explain a part. The rest, which wasn't tested, is probably that real samples are off stoichiometry, and diffuse by clusters of defects or along boundaries. So diffusion in a real film may be many decades faster. The barrier wasn't checked apart from the other terms. In tests, a final mesh 1.6 times as dense moved 9 barriers by 0.01 eV on average (0.4% of their size, and 0.03 eV at most), and 21 vacancies' formation energies by 0.03 eV on average (1.4% of their size, and 0.13 eV at most). Cells of twice the size moved 14 barriers by 0.09 eV on average (3.0% of their size, and 0.39 eV at most), and 12 vacancies' formation energies by 0.07 eV on average (2.3% of their size, and 0.29 eV at most). VASP in our DFT code's place moved 7 barriers by 0.01 eV on average (0.3% of their size, and 0.02 eV at most), and 4 vacancies' formation energies by 0.01 eV on average (0.3% of their size, and 0.02 eV at most). The search can miss a lower path or form. Of 53 routes that a test searched again, twice as hard and with other potentials, 4 ended with a saddle or a resting form over 0.1 eV lower, and 2 with one that much higher, by up to 23% of the barrier. ", "host": {"name": "ZrSi₂", "structure": "ZrSi₂ type (C49)", "space_group": "Cmcm (63)", "r²SCAN lattice constants, Å": [3.688, 14.868, 3.666], "r²SCAN bulk modulus, GPa": 133, "supercell": "120 sites, at least 13.93 Å from their images", "formation energy, eV per atom": {"r²SCAN": -0.66, "PBEsol": -0.76, "RPBE": -0.63, "optB86b-vdW": -0.67}, "r²SCAN mean Bader charges, e": {"Zr": 1.44, "Si": -0.72}, "r²SCAN chemical potentials, in eV from the pure elements'": {"Zr-rich (where Si vacancies cost nothing)": {"Zr": -0.4, "Si": -0.79}, "Si-rich": {"Zr": -1.99, "Si": 0.0}}}, "values": {"migration barrier, eV": {"r²SCAN": 5.25, "PBEsol": 5.48, "RPBE": 5.03, "optB86b-vdW": 5.31}, "vacancy's formation energy, eV": {"against pure Zr": {"r²SCAN": 3.59, "PBEsol": 3.58, "RPBE": 3.28, "optB86b-vdW": 3.44}, "Zr-rich (where Si vacancies cost nothing)": {"r²SCAN": 3.19, "PBEsol": 3.58, "RPBE": 3.05, "optB86b-vdW": 3.44}, "Si-rich": {"r²SCAN": 1.6, "PBEsol": 1.3, "RPBE": 1.39, "optB86b-vdW": 1.43}}, "activation energy with equilibrium vacancies, eV": {"Zr-rich (where Si vacancies cost nothing)": {"r²SCAN": 8.43, "PBEsol": 9.06, "RPBE": 8.09, "optB86b-vdW": 8.76}, "Si-rich": {"r²SCAN": 6.85, "PBEsol": 6.78, "RPBE": 6.43, "optB86b-vdW": 6.75}}, "directions": "That barrier is for travel within the (0 1 0) plane or any equivalent. A vacancy that goes further than 6.6 Å from the guest wasn't tried, and might open more directions at that barrier.", "migration barrier in all three dimensions (an upper bound), eV": {"r²SCAN": 5.39, "PBEsol": 5.48, "RPBE": 5.05, "optB86b-vdW": 5.33}, "agreement": "r²SCAN, PBEsol, RPBE and optB86b-vdW put the migration barrier from 5.03 to 5.48 eV, a spread of 9% of r²SCAN's value."}, "rates": {"about": "Each is log₁₀ of a rate in s⁻¹, as ν exp(−E/kT) with that functional's energy. ν is 4.5 THz, the frequency in a sine-shaped well of the limiting hop's r²SCAN height, length and mass. That leaves out the entropy and the number of equivalent hops, which can add two or more decades, and an error of 0.1 eV is 0.75 decades at 400 °C.", "one vacancy's passages over the highest saddle": {"100 °C": {"r²SCAN": -58.2, "PBEsol": -61.4, "RPBE": -55.3, "optB86b-vdW": -59.1}, "400 °C": {"r²SCAN": -26.6, "PBEsol": -28.4, "RPBE": -25.0, "optB86b-vdW": -27.1}, "800 °C": {"r²SCAN": -12.0, "PBEsol": -13.1, "RPBE": -11.0, "optB86b-vdW": -12.3}}}, "the lowest form, in r²SCAN": {"form": "The guest is on a site of Zr, 0.02 Å from its centre. Empty site: Zr (3.6 Å from the guest).", "guest's nearest atoms' distances, Å": {"Si": [2.71, 2.71, 2.73, 2.73, 2.81, 2.83, 2.83, 2.84, 2.99, 2.99]}, "guest's Bader charge, e": 1.46, "guest's Bader volume, Å³": 13.7, "guest's moment, μB": 0.0, "relaxation volume, Å³": -8.2, "atoms around the guest (x y z from it, Å)": "Si -1.85 0.86 1.78; Si 1.85 0.86 1.78; Si 1.81 0.89 -1.84; Si -1.81 0.89 -1.84; Si 0.00 -2.15 1.81; Si -1.84 -2.15 -0.01; Si 1.84 -2.15 -0.01; Si 0.00 -2.16 -1.84; Si -1.71 2.46 -0.08; Si 1.71 2.46 -0.08"}, "the highest saddle, in r²SCAN": {"on a hop in which": "an atom of Zr moves 3.72 Å", "that atom's nearest atoms' distances, Å": {"Si": [2.37, 2.41, 2.7, 2.72, 2.72]}, "guest's nearest atoms' distances, Å": {"Si": [2.71, 2.72, 2.73, 2.8, 2.81, 2.82, 2.82, 2.84, 2.92, 2.99]}, "guest's Bader charge, e": 1.44, "guest's Bader volume, Å³": 13.8, "guest's moment, μB": 0.0, "relaxation volume, Å³": 9.0, "atoms around the guest (x y z from it, Å)": "Si 1.84 0.81 -1.82; Si 1.84 0.80 1.83; Si -1.97 0.69 1.76; Si -1.87 -2.08 0.00; Si -2.01 0.71 -1.82; Si 0.02 -2.15 1.82; Si 1.84 -2.14 0.00; Si 0.04 -2.18 -1.82; Si -1.86 2.24 0.01; Si 1.86 2.35 0.01"}, "path": {"about": "Energies here are r²SCAN's with the quicker settings, over form A, which is the lowest with the final ones. These hops can be repeated without end, and each round advances the guest by 3.67 Å along [0 0 1] on average.", "forms": {"A": {"energy, eV": 0.0, "form": "The guest is on a site of Zr, 0.02 Å from its centre. Empty site: Zr (3.6 Å from the guest)."}, "B": {"energy, eV": 0.0, "form": "The guest is on a site of Zr, 0.01 Å from its centre. Empty site: Zr (3.7 Å from the guest)."}, "C": {"energy, eV": 0.0, "form": "The guest is on a site of Zr, 0.01 Å from its centre. Empty site: Zr (5.2 Å from the guest)."}, "D": {"energy, eV": 4.27, "form": "The guest is on a site of Zr, 0.1 Å from its centre. Empty or shared sites: Zr (3.8 Å from the guest), Si (4.7 Å from the guest), Zr (5.3 Å from the guest). An atom of Zr (4.5 Å from the guest) lies off the sites, 2.67 Å from an atom of Si. An atom of Si (4.8 Å from the guest) lies off the sites, 2.29 Å from an atom of Si."}, "E": {"energy, eV": 0.0, "form": "The guest is on a site of Zr, 0.03 Å from its centre. Empty site: Zr (3.7 Å from the guest)."}, "F": {"energy, eV": 4.13, "form": "The guest lies off the sites, 0.99 Å from the nearest. Empty or shared sites: Si (1.0 Å from the guest), Zr (2.0 Å from the guest), Zr (2.4 Å from the guest). An atom of Si (2.6 Å from the guest) lies off the sites, 2.3 Å from an atom of Si."}}, "hops": [{"from": "B", "to": "C", "in which": "an atom of Zr moves 3.72 Å", "top, eV": 5.21}, {"from": "C", "to": "D", "in which": "an atom of Zr moves 2.42 Å and an atom of Si moves 1.89 Å", "top, eV": 5.08}, {"from": "D", "to": "E", "in which": "an atom of Zr moves 1.89 Å and an atom of Si moves 1.81 Å", "top, eV": 4.44}, {"from": "E", "to": "F", "in which": "the guest moves 2.41 Å and an atom of Si moves 1.98 Å", "top, eV": 5.15}, {"from": "F", "to": "E", "in which": "the guest moves 2.01 Å and an atom of Si moves 1.88 Å", "top, eV": 4.47}, {"from": "E", "to": "D", "in which": "an atom of Zr moves 1.89 Å and an atom of Si moves 1.81 Å", "top, eV": 4.44}, {"from": "D", "to": "C", "in which": "an atom of Zr moves 2.42 Å and an atom of Si moves 1.89 Å", "top, eV": 5.08}, {"from": "C", "to": "B", "in which": "an atom of Zr moves 3.72 Å", "top, eV": 5.21}]}, "run_times": ["r²SCAN relaxation of the perfect supercell, in our DFT code (120 atoms): 83 s on 16 vCPUs (AMD EPYC).", "r²SCAN single points at the full cutoff, on the fine mesh with a search for lower electronic states, and on the coarse mesh, in our DFT code, 11 runs (119 to 120 atoms): 25 to 35 s each on one H100.", "single points in PBEsol, RPBE, optB86b-vdW, in our DFT code, 3 runs (119 to 120 atoms): 9 to 54 s each on one H100.", "relaxations of a reference crystal or molecule in each functional, in our DFT code, 6 runs (2 to 8 atoms): 5 to 55 s each on 8 vCPUs (AMD EPYC).", "a search for forms and paths with the learned potential PET-MAD-S 1.6, which only proposes structures (119 atoms): 2,850 s on 8 vCPUs (AMD EPYC).", "a stretch of the search for the lowest path, which is many r²SCAN relaxations and elastic bands, in our DFT code (119 atoms): 681 s on one H100.", "a search for single sites' forms with the learned potential PET-MAD-S 1.6, which only proposes structures (119 atoms): 249 s on 4 vCPUs (Intel Xeon).", "r²SCAN relaxations of one site, in our DFT code (119 atoms): 412 s on 8 vCPUs (AMD EPYC)."]}